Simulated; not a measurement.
{"formula": "AgF", "space_group": "Fm-3m", "property": "relaxed structure and ground state", "method": {"name": "r²SCAN", "program": "dft", "in_general": "The crystal is relaxed with density functional theory in a plane-wave PAW code, using r²SCAN, a meta-GGA functional, with spin. DFT starts from a learned potential's guess (PET-MAD or PET-OMat) where that lies near the starting structure, and from the starting structure too where the guess goes far. A few collinear magnetic orders are tried wherever a moment survives, and the relaxation keeps the starting symmetry unless such an order lowers it. All this is at 0 K, for perfectly ordered crystals, without zero-point energy, spin–orbit coupling, a Hubbard U or long-range dispersion forces."}, "values": {"volume_Å3_per_atom": 14.9, "density_g_per_cm3": 7.07, "formation_energy_eV_per_atom": -1.139, "cohesive_energy_eV_per_atom": 3.01, "band_gap_eV": 0.0, "magnetic_order": "none"}, "structure": {"cell": {"a": 4.921}, "sites": [["Ag", "4a", 0, 0, 0], ["F", "4b", 0.5, 0.5, 0.5]], "relaxed_in": "r²SCAN", "starting_structure": "a measured one from the Crystallography Open Database", "before_relaxation": {"space_group": "Fm-3m", "cell": {"a": 4.92}, "sites": [["Ag", "4a", 0, 0, 0], ["F", "4b", 0.5, 0.5, 0.5]]}}, "measured": ["Measured at an unlisted temperature: a = 4.920 Å (Wyckoff, Crystal Structures, volume 1, 1963; COD 9008598). The relaxed volume is 0.1% larger."], "notes_on_the_results": {"notes": ["Relaxed AgF: space group Fm-3m, 2 atoms in the primitive cell, 14.90 Å³ per atom, 7.07 g/cm³", "Neighbours: Ag has 6 F at 2.46 Å [AgF₆ octahedron]. F has 6 Ag at 2.46 Å. The shortest Ag–Ag distance is 3.48 Å.", "Formation energy: −1.139 eV per atom, from fcc Ag (space group Fm-3m) and F₂ molecules.", "Magnetism: no moments. No lower state came from starting with parallel or opposed spins.", "Band gap (r²SCAN): none, or under 0.05 eV, as the valence and conduction bands touch or nearly do. The density of states at the Fermi level, averaged over about 0.1 eV, is 0.06 per eV per atom."]}, "run_times": {"this_calculation": ["r²SCAN single point, 7 runs: from 1 s (2 atoms, 9×9×9 k-mesh, light settings) to 12 s (4 atoms, 432 k-points, spin-polarised, light settings) on 4 vCPUs (Intel Xeon), summing to 29 s.", "r²SCAN relaxation, 2 runs (2 atoms): 5 s (14×14×14 k-mesh, 3 steps) and 6 s (19×19×19 k-mesh, 2 steps) on 4 vCPUs (Intel Xeon).", "r²SCAN single point with band energies, 3 runs (2 atoms, 11×11×11 k-mesh): from 1 s (bands at 16 k-points) to 6 s (bands at 692 k-points) on 4 vCPUs (Intel Xeon), summing to 13 s.", "Together these used 3.5 vCPU-minutes."]}}